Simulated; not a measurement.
{"formula": "La5Ru3Ga2", "space_group": "I2_13", "property": "Mössbauer parameters", "of": {"nucleus": "99Ru"}, "method": {"name": "r²SCAN", "program": "dft", "known_error": "In our tests its isomer shifts missed 11 measured ones by 0.06 mm/s on average, of a range of 1.9."}, "notes": ["The parameters are for atoms at rest. Velocities are for the γ ray of 89.4 keV. The coupling is eQVzz, for the excited level's tabulated quadrupole moment Q of +231 mb (Stone, IAEA, INDC(NDS)-0833, 2021).", "The isomer shift is against Ru metal, from the density at the nucleus by a straight line that is fitted to the measured shifts of 11 sites. Four of those are complex ions, which we calculated in salts of our own choice. We haven't compared this nucleus's calculated couplings with measured ones."], "structure": {"cell": {"a": 9.902}, "sites": [["La", "8a", 0.1069, 0.1069, 0.1069], ["La", "12b", 0.442, 0, 0.25], ["Ru", "12b", 0.8684, 0, 0.25], ["Ga", "8a", 0.2928, 0.2928, 0.2928]], "relaxed_in": "r²SCAN", "starting_structure": "a calculated one from the Open Quantum Materials Database"}, "values": {"sites": {"Ru": {"isomer_shift_mm_per_s": -0.01, "quadrupole_coupling_mm_per_s": -1.22, "Vzz_1e21_V_per_m2": -15.8, "asymmetry": 0.8, "Vzz_axis": "at 37° to its shortest bond (to Ga)"}}}, "ground_state": {"method": "r²SCAN", "program": "dft", "energy_above_hull_meV_per_atom": 0, "magnetic_order": "none"}, "notes_on_the_results": {"notes": ["By Löwdin's projections, Ru's d orbitals hold 7.51 electrons, and dxy + dx²−y² − (dxz + dyz)/2 − dz² is +0.07, with z along the axis of Vzz. These counts move charge from anions to cations, so they compare only between sites with like neighbours, and to about 0.03 electron. A positive imbalance makes Vzz more positive, but uneven p orbitals, which aren't counted, often outweigh it."]}, "run_times": {"this_property": ["r²SCAN single point with electric field gradients, 2 runs (20 atoms): 15 s (6×6×6 k-mesh) and 25 s (8×8×8 k-mesh) on 16 vCPUs (AMD EPYC).", "r²SCAN single point (20 atoms, 6×6×6 k-mesh): 23 s on 16 vCPUs (AMD EPYC).", "Together these used 17 vCPU-minutes."]}}